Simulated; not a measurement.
{"series": "β-Hydride elimination from X in LuX3, in the gas", "what_changes": "the ligand X", "about": "These values are gathered from the members' own records, and the series may have further members that aren't given here. A pair of members is compared in the methods that have both. The methods disagree on it if two put it in opposite orders, each by more than any stated margin, and it's otherwise too close to tell if one is within that margin. Signs are counted likewise. A percentage is null where the mean size is within the margin. Agreement between methods doesn't show that they're right.", "quantities": [{"quantity": "the reaction's enthalpy at 298 K, in kJ/mol", "methods_and_checks": ["Single points, in Gaussian bases, on PBE0-D3(BJ) structures, with shared vibrational and spin–orbit terms. CCSD(T) is in a triple-zeta basis, with MP2's correction to quadruple zeta. A member may never have been made. The check that follows covers only the members that are marked as within it. On 16 measured enthalpies of reductive elimination (of H2, CH4, SiH4 or a halogen, mostly from groups 13 and 14), ωB97M-V is off by a mean of 11 kJ/mol (3.7%), and passes the marks that were set beforehand."], "members": [{"member": "LuEt3 (X = Et)", "ωB97M-V": 112.4, "PBE0-D3(BJ)": 128.5, "r²SCAN-D4": 127.3, "ωB97M(2)": 117.9, "CCSD(T)": 113.2}, {"member": "Lu(NMe2)3 (X = NMe2, dimethylamido)", "ωB97M-V": 178.3, "PBE0-D3(BJ)": 191.6, "r²SCAN-D4": 188.1, "ωB97M(2)": 183.6, "CCSD(T)": 182.8}, {"member": "Lu(NEtMe)3 (X = NEtMe, ethylmethylamido)", "ωB97M-V": 173.1, "PBE0-D3(BJ)": 183.0, "r²SCAN-D4": 184.6, "ωB97M(2)": 179.1, "CCSD(T)": 177.7}, {"member": "Lu(NEt2)3 (X = NEt2, diethylamido)", "ωB97M-V": 174.0, "PBE0-D3(BJ)": 183.9, "r²SCAN-D4": 181.2, "ωB97M(2)": 178.5}, {"member": "Lu(OMe)3 (X = OMe, methoxo)", "ωB97M-V": 248.9, "PBE0-D3(BJ)": 259.9, "r²SCAN-D4": 262.5, "ωB97M(2)": 250.8, "CCSD(T)": 251.2}, {"member": "Lu(OEt)3 (X = OEt, ethoxo)", "ωB97M-V": 224.7, "PBE0-D3(BJ)": 232.2, "r²SCAN-D4": 232.8, "ωB97M(2)": 228.1, "CCSD(T)": 231.0}, {"member": "Lu(OiPr)3 (X = OiPr, isopropoxo)", "ωB97M-V": 211.8, "PBE0-D3(BJ)": 217.2, "r²SCAN-D4": 217.3, "ωB97M(2)": 216.6, "CCSD(T)": 221.0}], "agreement": {"margin": 4.0, "all methods": {"on_each_member's_sign": {"agree": 7, "disagree": 0}, "on_each_pair's_order": {"agree": 19, "disagree": 0, "too_close_to_tell": 2}}, "PBE0-D3(BJ) against ωB97M-V": {"on_each_member's_sign": {"agree": 7, "disagree": 0}, "on_each_pair's_order": {"agree": 20, "disagree": 0, "too_close_to_tell": 1}, "mean_difference": 10.4, "mean_absolute_difference_as_percent_of_the_mean_size": 5.5, "mean_absolute_difference_in_changes_between_members_as_percent_of_their_mean_size": 8.1}, "r²SCAN-D4 against ωB97M-V": {"on_each_member's_sign": {"agree": 7, "disagree": 0}, "on_each_pair's_order": {"agree": 19, "disagree": 0, "too_close_to_tell": 2}, "mean_difference": 10.1, "mean_absolute_difference_as_percent_of_the_mean_size": 5.3, "mean_absolute_difference_in_changes_between_members_as_percent_of_their_mean_size": 8.1}, "ωB97M(2) against ωB97M-V": {"on_each_member's_sign": {"agree": 7, "disagree": 0}, "on_each_pair's_order": {"agree": 20, "disagree": 0, "too_close_to_tell": 1}, "mean_difference": 4.49, "mean_absolute_difference_as_percent_of_the_mean_size": 2.4, "mean_absolute_difference_in_changes_between_members_as_percent_of_their_mean_size": 3.1}, "CCSD(T) against ωB97M-V": {"on_each_member's_sign": {"agree": 6, "disagree": 0}, "on_each_pair's_order": {"agree": 15, "disagree": 0}, "mean_difference": 4.62, "mean_absolute_difference_as_percent_of_the_mean_size": 2.4, "mean_absolute_difference_in_changes_between_members_as_percent_of_their_mean_size": 6.2}}}, {"quantity": "the saddle point's enthalpy over the separate reactants at 298 K, in kJ/mol", "methods_and_checks": ["Single points, in Gaussian bases, on PBE0-D3(BJ) structures, with shared vibrational and spin–orbit terms. CCSD(T) is in a triple-zeta basis, with MP2's correction to quadruple zeta. A member may never have been made. The check that follows covers only the members that are marked as within it. A check on 9 measured activation energies (of β-hydride elimination from alkyls of B, Al and Ga, and of the decay of SiH4, Si2H6 and GeH4) missed its marks, as only 5 gave a saddle in PBE0. With ωB97M-V added for such saddles, 9 of the same cases give one, and ωB97M-V is off by a mean of 10 kJ/mol (6.3%), and most on Si2H6, whose saddle lies under its products. Its changes between like molecules are 83% off, and too few are clear for a verdict."], "members": [{"member": "LuEt3 (X = Et)", "note": "In enthalpy the saddle lies below the separate products, so parting those takes more than this barrier.", "ωB97M-V": 74.2, "PBE0-D3(BJ)": 78.7, "r²SCAN-D4": 71.9, "ωB97M(2)": 76.8, "CCSD(T)": 74.7}, {"member": "Lu(NMe2)3 (X = NMe2, dimethylamido)", "note": "In enthalpy the saddle lies below the separate products, so parting those takes more than this barrier.", "ωB97M-V": 96.6, "PBE0-D3(BJ)": 100.2, "r²SCAN-D4": 86.2, "ωB97M(2)": 97.8, "CCSD(T)": 98.0}, {"member": "Lu(NEtMe)3 (X = NEtMe, ethylmethylamido)", "note": "In enthalpy the saddle lies below the separate products, so parting those takes more than this barrier.", "ωB97M-V": 80.3, "PBE0-D3(BJ)": 85.4, "r²SCAN-D4": 75.9, "ωB97M(2)": 83.7, "CCSD(T)": 84.3}, {"member": "Lu(NEt2)3 (X = NEt2, diethylamido)", "note": "In enthalpy the saddle lies below the separate products, so parting those takes more than this barrier.", "ωB97M-V": 81.6, "PBE0-D3(BJ)": 86.8, "r²SCAN-D4": 77.3, "ωB97M(2)": 84.2}, {"member": "Lu(OMe)3 (X = OMe, methoxo)", "note": "In enthalpy the saddle lies below the separate products, so parting those takes more than this barrier.", "ωB97M-V": 163.3, "PBE0-D3(BJ)": 173.3, "r²SCAN-D4": 166.2, "ωB97M(2)": 163.1, "CCSD(T)": 164.4}, {"member": "Lu(OEt)3 (X = OEt, ethoxo)", "note": "In enthalpy the saddle lies below the separate products, so parting those takes more than this barrier.", "ωB97M-V": 125.4, "PBE0-D3(BJ)": 134.9, "r²SCAN-D4": 125.8, "ωB97M(2)": 128.1, "CCSD(T)": 131.9}, {"member": "Lu(OiPr)3 (X = OiPr, isopropoxo)", "note": "In enthalpy the saddle lies below the separate products, so parting those takes more than this barrier.", "ωB97M-V": 99.4, "PBE0-D3(BJ)": 106.3, "r²SCAN-D4": 96.2, "ωB97M(2)": 103.7, "CCSD(T)": 109.1}], "agreement": {"margin": 4.0, "all methods": {"on_each_member's_sign": {"agree": 7, "disagree": 0}, "on_each_pair's_order": {"agree": 18, "disagree": 0, "too_close_to_tell": 3}}, "PBE0-D3(BJ) against ωB97M-V": {"on_each_member's_sign": {"agree": 7, "disagree": 0}, "on_each_pair's_order": {"agree": 19, "disagree": 0, "too_close_to_tell": 2}, "mean_difference": 6.4, "mean_absolute_difference_as_percent_of_the_mean_size": 6.2, "mean_absolute_difference_in_changes_between_members_as_percent_of_their_mean_size": 8.3}, "r²SCAN-D4 against ωB97M-V": {"on_each_member's_sign": {"agree": 7, "disagree": 0}, "on_each_pair's_order": {"agree": 18, "disagree": 0, "too_close_to_tell": 3}, "mean_difference": -3.04, "mean_absolute_difference_as_percent_of_the_mean_size": 3.9, "mean_absolute_difference_in_changes_between_members_as_percent_of_their_mean_size": 13.7}, "ωB97M(2) against ωB97M-V": {"on_each_member's_sign": {"agree": 7, "disagree": 0}, "on_each_pair's_order": {"agree": 19, "disagree": 0, "too_close_to_tell": 2}, "mean_difference": 2.37, "mean_absolute_difference_as_percent_of_the_mean_size": 2.4, "mean_absolute_difference_in_changes_between_members_as_percent_of_their_mean_size": 4.8}, "CCSD(T) against ωB97M-V": {"on_each_member's_sign": {"agree": 6, "disagree": 0}, "on_each_pair's_order": {"agree": 14, "disagree": 0, "too_close_to_tell": 1}, "mean_difference": 3.87, "mean_absolute_difference_as_percent_of_the_mean_size": 3.6, "mean_absolute_difference_in_changes_between_members_as_percent_of_their_mean_size": 11.1}}}]}